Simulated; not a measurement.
{"formula": "Ba3MgU2O9", "space_group": "P-3m1", "property": "band gap", "method": {"name": "HSE06, without phonons or spin–orbit coupling", "program": "dft", "known_error": "We have no test on such magnets, and in our tests on four magnetic dioxides of actinides HSE06 missed the measured gap by 0.3 eV on average."}, "notes": ["Spin–orbit coupling, which is left out, splits a partly filled f shell, and may change this gap markedly.", "The remaining notes are on the crystal's structure and ground state.", "The ground state's moments on uranium are the spins alone, without the orbital moments that spin–orbit coupling brings. The real moments on uranium, and their order, may be quite different, or they may vanish.", "r²SCAN+U can choose the wrong magnetic order, or give one to a crystal that really has none."], "caution": "The crystal's structure or ground state is in some doubt; see the notes after the results.", "values": {"band_gap_eV": 3.8, "gap_type": "indirect, but nearly direct", "valence_top_at": "K", "conduction_bottom_at": "Γ", "least_direct_gap_eV": 3.81, "least_direct_gap_at": "Γ", "band_gap_with_spin_orbit_eV": null, "sizes_of_the_largest_moments_within_atomic_spheres_μB": {"U": 0.86}}, "structure": {"cell": {"a": 6.034, "c": 7.456}, "sites": [["Ba", "1a", 0, 0, 0], ["Ba", "2d", "1/3", "2/3", 0.3485], ["Mg", "1b", 0, 0, 0.5], ["U", "2d", "1/3", "2/3", 0.8213], ["O", "3e", 0.5, 0, 0], ["O", "6i", 0.1665, 0.8335, 0.6649]], "relaxed_in": "r²SCAN+U (U = 1 eV on uranium)", "starting_structure": "a calculated one from the Alexandria database"}, "ground_state": {"method": "r²SCAN+U", "program": "dft", "energy_above_hull_meV_per_atom": 0, "band_gap_eV": 2.62, "band_gap_with_spin_orbit_eV": 2.3, "magnetic_order": "antiferromagnetic"}, "notes_on_the_results": {"notes": ["HSE06 with spin–orbit coupling isn't set up here for magnets. The change that the coupling makes in r²SCAN+U would leave a gap of 3.48 eV, but what it does to this partly filled shell there needn't hold in HSE06.", "The remaining notes are on the crystal's structure and ground state.", "One compound that might be among its lowest competing phases, Ba₁₇U₁₁O₄₂ (from the Materials Project, space group P-1, with 70 atoms in its primitive cell), went uncalculated, so the energy above the hull may be too low."]}, "run_times": {"this_property": ["HSE06 single point with band energies, 2 runs (15 atoms, 36 k-points, bands at 3 k-points, spin-polarised): 91 s to 2.4 min each on 16 vCPUs.", "PBEsol+U single point, 2 runs (15 atoms, 18 k-points, spin-polarised): 13 to 29 s each on 4 vCPUs (Intel Xeon).", "PBEsol+U search for the lowest filling of the orbitals (15 atoms, 18 k-points, spin-polarised, light settings): 20 s on 4 vCPUs (Intel Xeon).", "Together these used 67 vCPU-minutes."]}}